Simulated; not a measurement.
{"formula": "Li3SbS3", "space_group": "Pna2_1", "property": "phonon spectrum", "method": {"name": "harmonic phonons by finite displacements in r²SCAN", "program": "The DFT code for the forces and phonopy 4.13 for the interpolation, with our own scripts for the force constants and sums", "known_error": "In our tests of r²SCAN on insulators without moments, the highest optical frequency at Γ, without any longitudinal shift, was typically 1.3% from the measured one (91 crystals) and the entropy at 298 K 1.2% (62), with nine in ten within about 6 and 4%, but one soft polar mode was 30% too low."}, "notes": ["The force constants are from frozen waves at 8 distinct wavevectors, on a superlattice that is at least 13 Å across.", "The LO–TO splitting is from Born charges and ε∞ found by perturbation theory with r²SCAN.", "The optical frequencies at Γ are without the shift of the longitudinal modes.", "The sums over the modes are given whether or not the crystal survives to each temperature, and leave out anharmonicity and thermal expansion.", "An instability between the calculated wavevectors could be missed, as could a weak one to a uniform strain.", "The Debye temperature is that of a Debye spectrum with the same mean frequency, and can lie far from the usual one, which rests on the sound waves.", "The dispersion's lines are in the reciprocal axes of the conventional cell, and run from Γ up to the wave that doubles the primitive cell. A point with * is interpolated, which is least sure for the lowest branches, and can make a real mode imaginary. At ζ = 0 the longitudinal modes have their shift for that direction.", "Wavevectors q are in the reciprocal axes of the conventional cell.", "The values leave out spin–orbit coupling.", "The remaining notes are on the crystal's structure and ground state.", "The gap in r²SCAN is typically 20 to 30% too narrow, by our tests."], "caution": "The crystal's structure or ground state is in some doubt; see the notes after the results.", "structure": {"cell": {"a": 8.005, "b": 6.796, "c": 10.128}, "sites": [["Li", "4a", 0.06, 0.0436, 0], ["Li", "4a", 0.0888, 0.3458, 0.4585], ["Li", "4a", 0.2431, 0.3747, 0.1588], ["Sb", "4a", 0.2368, 0.3948, 0.7751], ["S", "4a", 0.0368, 0.1384, 0.2663], ["S", "4a", 0.1607, 0.696, 0.4583], ["S", "4a", 0.178, 0.7041, 0.0818]], "relaxed_in": "r²SCAN", "starting_structure": "a calculated one from the Materials Project"}, "values": {"has_imaginary_modes": false, "highest_frequency_cm-1": 446, "optical_frequencies_at_gamma_cm-1": [55, 62, 70, 71, 71, 71, 75, 80, 86, 88, 94, 99, 102, 103, 104, 115, 120, 127, 128, 131, 138, 144, 153, 162, 167, 170, 174, 179, 181, 182, 182, 183, 196, 198, 199, 206, 219, 231, 236, 249, 259, 260, 260, 263, 264, 276, 281, 283, 284, 293, 296, 303, 305, 306, 306, 308, 316, 316, 317, 322, 325, 327, 332, 337, 339, 339, 342, 349, 354, 357, 361, 365, 368, 372, 380, 383, 394, 395, 397, 401, 407], "highest_longitudinal_frequency_at_gamma_cm-1": 446, "frequencies_at_zone_boundary_cm-1": {"q = (0, 0, 1/2)": [38, 38, 42, 42, 62, 62, 63, 63, 67, 67, 86, 86, 98, 98, 99, 99, 116, 116, 125, 125, 130, 130, 132, 132, 153, 153, 153, 153, 164, 164, 181, 181, 186, 186, 191, 191, 198, 198, 214, 214, 234, 234, 255, 255, 262, 262, 263, 263, 279, 279, 285, 285, 298, 298, 303, 303, 308, 308, 315, 315, 316, 316, 328, 328, 335, 335, 341, 341, 349, 349, 351, 351, 365, 365, 374, 374, 378, 378, 393, 393, 401, 401, 401, 401], "q = (1/2, 0, 0)": [39, 39, 49, 49, 63, 63, 69, 69, 77, 77, 80, 80, 92, 92, 102, 102, 108, 108, 112, 112, 130, 130, 139, 139, 150, 150, 157, 157, 168, 168, 183, 183, 191, 191, 193, 193, 199, 199, 200, 200, 241, 241, 251, 251, 256, 256, 270, 270, 278, 278, 290, 290, 295, 295, 301, 301, 305, 305, 309, 309, 318, 318, 325, 325, 332, 332, 335, 335, 351, 351, 357, 357, 364, 364, 375, 375, 379, 379, 388, 388, 392, 392, 409, 409], "q = (1/2, 0, 1/2)": [47, 47, 47, 47, 57, 57, 57, 57, 82, 82, 82, 82, 103, 103, 103, 103, 121, 121, 121, 121, 129, 129, 129, 129, 151, 151, 151, 151, 174, 174, 174, 174, 191, 191, 191, 191, 199, 199, 199, 199, 245, 245, 245, 245, 265, 265, 265, 265, 283, 283, 283, 283, 297, 297, 297, 297, 307, 307, 307, 307, 322, 322, 322, 322, 337, 337, 337, 337, 353, 353, 353, 353, 368, 368, 368, 368, 384, 384, 384, 384, 401, 401, 401, 401], "q = (0, 1/2, 0)": [48, 48, 50, 50, 66, 66, 74, 74, 78, 78, 83, 83, 97, 97, 101, 101, 112, 112, 115, 115, 129, 129, 137, 137, 145, 145, 155, 155, 162, 162, 177, 177, 188, 188, 190, 190, 199, 199, 216, 216, 239, 239, 249, 249, 257, 257, 269, 269, 274, 274, 286, 286, 294, 294, 298, 298, 305, 305, 311, 311, 315, 315, 322, 322, 333, 333, 336, 336, 343, 343, 355, 355, 361, 361, 368, 368, 380, 380, 386, 386, 411, 411, 430, 430], "q = (1/2, 1/2, 1/2)": [54, 54, 60, 60, 74, 74, 74, 74, 78, 78, 79, 79, 92, 92, 100, 100, 120, 120, 122, 122, 135, 135, 138, 138, 150, 150, 151, 151, 167, 167, 170, 170, 183, 183, 191, 191, 203, 203, 210, 210, 243, 243, 245, 245, 260, 260, 265, 265, 277, 277, 281, 281, 293, 293, 295, 295, 305, 305, 314, 314, 317, 317, 323, 323, 333, 333, 337, 337, 338, 338, 346, 346, 361, 361, 369, 369, 386, 386, 387, 387, 419, 419, 419, 419], "q = (1/2, 1/2, 0)": [54, 54, 62, 62, 70, 70, 73, 73, 74, 74, 78, 78, 99, 99, 102, 102, 115, 115, 116, 116, 123, 123, 132, 132, 151, 151, 165, 165, 168, 168, 178, 178, 188, 188, 192, 192, 196, 196, 204, 204, 240, 240, 250, 250, 262, 262, 262, 262, 277, 277, 284, 284, 293, 293, 297, 297, 305, 305, 310, 310, 313, 313, 324, 324, 328, 328, 339, 339, 345, 345, 351, 351, 359, 359, 366, 366, 381, 381, 391, 391, 418, 418, 422, 422], "q = (0, 1/2, 1/2)": [55, 55, 57, 57, 66, 66, 69, 69, 75, 75, 82, 82, 94, 94, 106, 106, 120, 120, 123, 123, 128, 128, 132, 132, 149, 149, 154, 154, 164, 164, 171, 171, 181, 181, 187, 187, 204, 204, 219, 219, 241, 241, 244, 244, 257, 257, 268, 268, 276, 276, 291, 291, 293, 293, 301, 301, 306, 306, 311, 311, 312, 312, 324, 324, 330, 330, 336, 336, 342, 342, 354, 354, 364, 364, 371, 371, 376, 376, 385, 385, 418, 418, 422, 422]}, "dispersion_cm-1": {"(ζ, 0, 0)": {"ζ = 0": [0, 0, 0, 55, 62, 70, 71, 71, 71, 75, 79, 86, 88, 94, 99, 102, 103, 104, 116, 120, 127, 128, 131, 138, 144, 153, 162, 167, 170, 174, 179, 181, 182, 182, 183, 196, 198, 199, 206, 219, 231, 245, 249, 259, 260, 260, 263, 265, 276, 281, 283, 290, 293, 296, 303, 305, 306, 308, 311, 316, 317, 320, 325, 327, 332, 337, 337, 339, 339, 349, 354, 357, 361, 365, 368, 370, 372, 380, 394, 395, 396, 400, 407, 414], "ζ = 1/4*": [22, 26, 36, 53, 61, 69, 71, 72, 75, 76, 78, 84, 89, 95, 99, 101, 104, 107, 115, 117, 128, 129, 137, 138, 143, 155, 159, 167, 167, 173, 175, 181, 182, 189, 192, 192, 197, 199, 205, 210, 234, 247, 248, 256, 257, 258, 267, 268, 274, 284, 285, 289, 293, 296, 302, 303, 305, 306, 308, 315, 319, 320, 325, 325, 329, 332, 337, 338, 350, 351, 354, 355, 362, 366, 368, 375, 375, 381, 390, 393, 395, 395, 407, 412], "ζ = 1/2": [39, 39, 49, 49, 63, 63, 69, 69, 77, 77, 80, 80, 92, 92, 102, 102, 108, 108, 112, 112, 130, 130, 139, 139, 150, 150, 157, 157, 168, 168, 183, 183, 191, 191, 193, 193, 199, 199, 200, 200, 241, 241, 251, 251, 256, 256, 270, 270, 278, 278, 290, 290, 295, 295, 301, 301, 305, 305, 309, 309, 318, 318, 325, 325, 332, 332, 335, 335, 351, 351, 357, 357, 364, 364, 375, 375, 379, 379, 388, 388, 392, 392, 409, 409]}, "(0, ζ, 0)": {"ζ = 0": [0, 0, 0, 55, 62, 70, 71, 71, 71, 75, 79, 86, 88, 94, 99, 102, 103, 104, 115, 121, 127, 128, 131, 141, 144, 153, 163, 167, 170, 174, 179, 181, 182, 182, 183, 196, 198, 202, 206, 219, 231, 236, 249, 259, 260, 260, 264, 271, 276, 282, 283, 284, 293, 296, 303, 305, 306, 306, 308, 316, 316, 322, 323, 327, 329, 336, 339, 339, 341, 342, 349, 354, 357, 364, 368, 372, 380, 383, 389, 394, 395, 397, 401, 446], "ζ = 1/4*": [26, 28, 54, 61, 61, 67, 68, 72, 75, 76, 79, 85, 90, 94, 99, 101, 106, 108, 118, 121, 125, 126, 133, 143, 145, 149, 153, 159, 167, 174, 175, 181, 182, 186, 190, 193, 200, 202, 206, 219, 233, 239, 251, 253, 258, 259, 266, 271, 275, 278, 285, 286, 293, 294, 299, 302, 305, 306, 308, 314, 315, 322, 322, 324, 332, 335, 337, 339, 341, 346, 348, 354, 360, 364, 366, 369, 376, 387, 388, 390, 402, 406, 411, 443], "ζ = 1/2": [48, 48, 50, 50, 66, 66, 74, 74, 78, 78, 83, 83, 97, 97, 101, 101, 112, 112, 115, 115, 129, 129, 137, 137, 145, 145, 155, 155, 162, 162, 177, 177, 188, 188, 190, 190, 199, 199, 216, 216, 239, 239, 249, 249, 257, 257, 269, 269, 274, 274, 286, 286, 294, 294, 298, 298, 305, 305, 311, 311, 315, 315, 322, 322, 333, 333, 336, 336, 343, 343, 355, 355, 361, 361, 368, 368, 380, 380, 386, 386, 411, 411, 430, 430]}, "(0, 0, ζ)": {"ζ = 0": [0, 0, 0, 55, 62, 70, 71, 71, 72, 75, 79, 88, 91, 94, 99, 102, 104, 104, 115, 120, 128, 131, 138, 144, 150, 154, 162, 167, 170, 174, 179, 181, 182, 182, 183, 196, 199, 199, 206, 219, 232, 236, 249, 259, 260, 261, 263, 264, 276, 281, 284, 286, 296, 303, 304, 305, 306, 308, 316, 316, 317, 322, 325, 325, 332, 337, 339, 339, 342, 349, 354, 356, 361, 365, 368, 372, 380, 383, 390, 394, 397, 400, 401, 407], "ζ = 1/4*": [19, 22, 35, 55, 57, 64, 64, 68, 69, 76, 82, 89, 94, 97, 101, 101, 109, 112, 113, 125, 128, 128, 136, 144, 150, 154, 156, 164, 166, 166, 180, 180, 183, 186, 188, 196, 196, 199, 208, 217, 232, 236, 251, 258, 261, 261, 263, 264, 277, 280, 284, 286, 296, 303, 303, 304, 305, 311, 313, 316, 316, 321, 324, 327, 333, 338, 338, 342, 343, 349, 353, 354, 363, 367, 367, 374, 379, 382, 390, 396, 396, 401, 401, 405], "ζ = 1/2": [38, 38, 42, 42, 62, 62, 63, 63, 67, 67, 86, 86, 98, 98, 99, 99, 116, 116, 125, 125, 130, 130, 132, 132, 153, 153, 153, 153, 164, 164, 181, 181, 186, 186, 191, 191, 198, 198, 214, 214, 234, 234, 255, 255, 262, 262, 263, 263, 279, 279, 285, 285, 298, 298, 303, 303, 308, 308, 315, 315, 316, 316, 328, 328, 335, 335, 341, 341, 349, 349, 351, 351, 365, 365, 374, 374, 378, 378, 393, 393, 401, 401, 401, 401]}}, "density_of_states": {"bin_width_cm-1": 25, "percent_of_modes": [0, 2, 8, 6, 7, 6, 7, 7, 3, 4, 6, 8, 10, 8, 7, 5, 4, 0]}, "mean_frequency_cm-1": 230, "mean_frequency_by_element_cm-1": {"Li": 287, "Sb": 123, "S": 208}, "debye_temperature_of_the_mean_frequency_K": 440, "widest_gap_cm-1": 11, "branch_groups": [{"branches": 40, "range_cm-1": [0, 220], "kinetic_energy_percent": {"S": 56, "Sb": 25, "Li": 19}}, {"branches": 44, "range_cm-1": [231, 446], "kinetic_energy_percent": {"Li": 64, "S": 31}}], "zero_point_energy_meV_per_atom": 42.7, "vibrational_free_energy_meV_per_atom": {"50 K": 42, "100 K": 39, "200 K": 25, "298 K": 0, "600 K": -115, "1000 K": -326}, "vibrational_entropy_J_per_K_mol_atoms": {"50 K": 2.8, "100 K": 8.5, "200 K": 19.5, "298 K": 27.8, "600 K": 44.2, "1000 K": 56.7}, "isochoric_heat_capacity_J_per_K_mol_atoms": {"50 K": 5.2, "100 K": 11.9, "200 K": 19.5, "298 K": 22.1, "600 K": 24.2, "1000 K": 24.7}, "isochoric_specific_heat_at_298_K_J_per_g_K": 0.649, "mean_on_site_force_constant_N_per_m": {"Li": 37, "Sb": 179, "S": 100}, "rms_displacement_along_one_axis_at_298_K_Å": {"Li": 0.165, "Sb": 0.113, "S": 0.121}, "rms_displacement_along_one_axis_at_0_K_Å": {"Li": 0.101, "Sb": 0.042, "S": 0.058}, "rms_displacement_by_axis_at_298_K_Å": {"Li": {"a": 0.16, "b": 0.149, "c": 0.185}, "Sb": {"a": 0.111, "b": 0.114, "c": 0.113}, "S": {"a": 0.13, "b": 0.114, "c": 0.12}}}, "ground_state": {"method": "r²SCAN", "program": "dft", "energy_above_hull_meV_per_atom": 0, "magnetic_order": "none"}, "notes_on_the_results": {"notes": ["The zone's boundary is listed only where a wave doubles the cell. The softest mode there has 53% of its kinetic energy on Sb and 38% on S, and moves the atoms mostly along b.", "The remaining notes are on the crystal's structure and ground state.", "Learned potentials relaxed some other structures of this formula and put them higher, and DFT didn't calculate them, so one may still be lower."]}, "run_times": {"this_property": ["r²SCAN single point (28 atoms, 32 k-points): 39 s on 4 vCPUs (AMD EPYC).", "r²SCAN single point, 189 runs: from 7 s (28 atoms, 32 k-points) to 33 s (56 atoms, 16 k-points) on 16 vCPUs, summing to 56 min.", "r²SCAN DFPT permittivity and Born charges with their ground state (28 atoms, 36 k-points, further k-points of its own for the field's response): 41 s on 16 vCPUs (AMD EPYC).", "phonopy, phonon spectrum and thermal properties from given force constants (28 atoms): 7 s on 4 vCPUs (AMD EPYC).", "phonopy, phonon density of states from given force constants (28 atoms): 3 s on 4 vCPUs (AMD EPYC).", "phonopy, phonon dispersion from given force constants (28 atoms): 2 s on 4 vCPUs (AMD EPYC).", "Together these used 15 vCPU-hours."]}}